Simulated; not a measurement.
{"property": "formation energy and charge levels of a defect in a 2D semiconductor or insulator", "host": "monolayer PdS₂ (pentagonal)", "formula": "PdS2", "defect": "Mo on a site of Pd", "symbol": "Mo_Pd", "series": ["Atoms on a site of Pd, in monolayer PdS₂, with what is put in changing", "Monolayers with Mo on the site of a cation, with the host changing"], "method": "Plane-wave PAW DFT in our DFT code, on a free-standing monolayer that repeats only in its plane, with no symmetry and no vibrations. r²SCAN+rVV10 made 103 rough relaxations in a cell of 48 sites at one k-point, from different sites, remade bonds, random moves and net spins, and from the lowest neutral shapes among 120 relaxations in a learned potential. The search had no starts from the learned potential PET-MAD. In 3,051 other cases its starts gave a neutral form over 0.1 eV (4% of a typical gap) below the other first starts' in 1.0%, and such a form of another defect in 2.4%. That test covered only neutral states. r²SCAN+rVV10 relaxed the lowest few at each charge in the main cell of 72 sites at Γ, and HSE06, which has no dispersion here, relaxed the lowest few of those, and each charge's shape at the next. r²SCAN+rVV10 also tried HSE06's lowest. rev-vdW-DF2 relaxed only r²SCAN+rVV10's lowest, or failing that HSE06's. Each of these three functionals has its own lattice, which is held. Forces were brought under 0.025 eV/Å. The charges from −2 to +2 were tried. The screened hybrid is a single point on HSE06's structure. It is r²SCAN with a share of exact exchange that follows the sheet's calculated screening, from 7% at short range to 100% at long range. Spin–orbit coupling is only in the values that name it, which are single points with any moment along the normal. Each listed charge's lowest state in the main cell was tested by our DFT code's search for lower electronic states. A charged cell is corrected to a lone defect by our own form of the dielectric-slab correction (after Komsa and others, Phys. Rev. X 4, 031044), with r²SCAN+rVV10's static polarisabilities and the far atoms' potentials. The large cell has 180 sites.", "lab_check_and_known_error": "This kind missed its lab check for levels, sites and ionisation energies, and passed it for the type of doping. The levels were measured by tunnelling in Mo and W dichalcogenides on substrates, while these sheets are free, and are themselves uncertain by 0.1 to 0.35 eV. With spin–orbit shifts added, HSE06's one-electron levels missed 21 measured depths by 0.30 eV on average (14% of the gap, against a mark of 10%), mostly by being shallower, and ordered 87% of clearly different pairs rightly. Its charge transition levels missed 12 by 0.29 eV (15%), the screened hybrid's by 0.27 (14%), and both ordered only 55% rightly. HSE06 had the measured type of doping in 24 of 26 cases, and the site, shape or spin in 10 of 14, some of them measured on thicker crystals, and two hosts' ionisation energies missed by 3% on average. Before doubtful measurements were set aside those were 25 of 29, 10 of 15 and, for three hosts, 6%. No formation energy was checked against a measurement. In r²SCAN+rVV10, and mostly in Mo and W dichalcogenides, a cell about twice as large moved formation energies and levels by 0.02 eV on average (under 1% of the mean energy or gap), though a shallow carrier's can move by 0.2. In that functional VASP repeated 49 formation energies to 0.02 eV on average (0.7% of their mean size), and 99 levels to under 0.01 eV (0.3% of the gap). In 59 cases from across this kind, a search with three times the starts found an HSE06 state that was over 0.1 eV lower (4% of a typical gap) at 10 of 195 charges, by up to 0.85 eV, though at none in a Mo or W dichalcogenide.", "definitions": "A defect counts as named while its guests stay near their sites and no other atom leaves its own by most of a bond. Other defects of the same atoms, such as swaps, weren't searched in full. Charge transition levels are thermodynamic, between the lowest shapes and spins found at each charge, and include the weakly screened energy of charging a sheet in vacuum. Of the band gaps, only the screened hybrid's and G₀W₀'s have that energy too, so a level just beyond another method's edge (a negative depth) can be inside a free sheet's gap. The screened hybrid's depths can be a few tenths of an eV too large, as its gap is mostly wider than G₀W₀'s and lacks spin–orbit coupling. A substrate or a dielectric would narrow the gap, and make donors and acceptors shallower. A carrier spreads over the cell if its mean weight on the outer half of the atoms is over 60% of that on all. A charge that is only such a carrier isn't counted, and a method that doesn't hold a charge has no value for its levels. A defect that is positive at mid-gap acts as a donor, and one that is negative as an acceptor, while a neutral one may still be a deep trap. There two charges are given where a level lies within 0.1 eV, and a neutral defect's spread carrier counts as given up. The screening length is 2π times the in-plane polarisability. One-electron levels are Kohn–Sham eigenvalues above that method's valence band, aligned by the far atoms with no charge correction. They're among the ten bands on either side of the last filled one, less those that spread over the cell. Without spin or spin–orbit coupling each holds two electrons. HSE06's solid reservoirs have r²SCAN+rVV10's cells, which are scaled to its own minimum unless they hold layers, chains or molecules. In a limit that is rich in one of the host's elements, the monolayer sets the other's, and no further compound is considered. A method in which the monolayer is unstable against its elements has no such limits. Heights count from the bent sheet, and nearest atoms are in Å from the defect's middle, with z along the normal. Moments are Hirshfeld's. A small v is a vacancy.", "notes": ["HSE06 suits metals poorly, so its formation energies that rest on metallic Pd are less sure, though the levels don't rest on that. In HSE06, r²SCAN+rVV10 and rev-vdW-DF2 that metal has a cohesion of about 3.0, 4.4 and 4.0 eV an atom.", "Mo_Pd(+1) is counted, in r²SCAN+rVV10 and the runs that start from it, with a net spin of 1 μB and another shape. There: One S lies 1.04 Å outwards and 0.38 Å sideways from a site of S, with 1 Mo at 2.17 Å and 1 Pd at 2.37 Å. From it, that site's other neighbours are 1 S at 3.31 Å. One Mo lies 0.93 Å sideways from a site of Pd, with 5 S at 2.17, 2.32, 2.35, 2.54 and 2.88 Å and 2 Pd at 3.16 and 3.37 Å. Those two sites are 2.33 Å apart. The sheet bends by 0.5 Å across the cell.", "Mo_Pd(0) is counted, in r²SCAN+rVV10 and the runs that start from it, with a net spin of 0 μB and another shape. There: One S lies 1.18 Å outwards and 0.36 Å sideways from a site of S, with 1 Mo at 2.14 Å and 1 Pd at 2.37 Å. From it, that site's other neighbours are 1 S at 3.43 Å. One Mo lies 0.47 Å inwards and 0.99 Å sideways from a site of S, with 4 S at 2.14, 2.23, 2.28 and 2.57 Å and 2 Pd at 2.97 and 3.11 Å. A site of Pd is empty, and around it S–S is 3.24 and 3.54 Å, against 3.19 and 3.37 Å in the perfect sheet. Those two sites are 2.33 Å apart. The sheet bends by 0.3 Å across the cell.", "Mo_Pd(-1) is counted, in r²SCAN+rVV10 and the runs that start from it, with a net spin of 1 μB and another shape. There: One S lies 1.22 Å outwards and 0.39 Å sideways from a site of S, with 1 Mo at 2.20 Å and 1 Pd at 2.37 Å. From it, that site's other neighbours are 1 S at 3.43 Å. One Mo lies 0.50 Å inwards and 0.93 Å sideways from a site of S, with 4 S at 2.20, 2.23, 2.29 and 2.52 Å and 2 Pd at 3.04 and 3.06 Å. A site of Pd is empty, and around it S–S is 3.35 and 3.58 Å, against 3.19 and 3.37 Å in the perfect sheet. Those two sites are 2.33 Å apart. The sheet bends by 0.3 Å across the cell.", "Mo_Pd(-1) has another spin within 0.05 eV in HSE06, so its spin is undecided.", "In HSE06 the level to the charge +2 lies well inside the valence band, and isn't listed.", "In HSE06 the level to the charge -2 lies well inside the conduction band, and isn't listed.", "In HSE06 the charge +1 is stable over less than 0.15 eV, which is within the method's error."], "host_values": {"lattice_constants_Å": {"HSE06": [5.427, 5.524], "r²SCAN+rVV10": [5.407, 5.526], "rev-vdW-DF2": [5.435, 5.551]}, "bonds_in_HSE06_Å": {"S–S": [2.08], "Pd–S": [2.31, 2.32]}, "band_gap_eV": {"HSE06": 2.19, "screened hybrid": 2.76, "r²SCAN+rVV10": 1.44, "rev-vdW-DF2": 1.3, "r²SCAN+rVV10 with spin–orbit coupling": 1.41, "G₀W₀ from r²SCAN, on HSE06's structure": 2.49}, "valence_band_from_the_vacuum_eV": {"HSE06": -6.2, "screened hybrid": -6.53, "r²SCAN+rVV10": -5.75, "rev-vdW-DF2": -5.78, "r²SCAN+rVV10 with spin–orbit coupling": -5.75}, "static_screening_length_in_r²SCAN+rVV10_Å": 24.8, "formation_energy_eV_per_formula_unit": {"HSE06": -1.29, "r²SCAN+rVV10": -0.65, "rev-vdW-DF2": -0.58}}, "formation_energy_when_neutral_eV": {"caution": "Some of these results are doubtful; see the notes after them.", "from bcc Mo and fcc Pd": {"HSE06": 1.76, "r²SCAN+rVV10": 1.58, "rev-vdW-DF2": 1.5, "r²SCAN+rVV10 in the large cell": 1.56}, "on the two limits": "They are lower bounds, since a guest's own compounds with the host's elements may form first, which can raise them by several eV.", "S-rich, with Mo from bcc Mo": {"HSE06": 0.47, "r²SCAN+rVV10": 0.93, "rev-vdW-DF2": 0.92}, "Pd-rich, with Mo from bcc Mo": {"HSE06": 1.76, "r²SCAN+rVV10": 1.58, "rev-vdW-DF2": 1.5}, "notes_on_the_results": {"caution": ["At the charge 0, r²SCAN+rVV10 has another shape or spin than HSE06, and rev-vdW-DF2 starts from that."]}}, "charge_with_the_Fermi_level_at_mid_gap": {"HSE06": "0", "screened hybrid": "0", "r²SCAN+rVV10": "0", "rev-vdW-DF2": "0"}, "charges_stable_within_the_gap": {"HSE06": [1, 0], "screened hybrid": [1, 0, -1]}, "charge_transition_levels": [{"transition": "(+1/0)", "from_the_vacuum_eV": {"HSE06": -6.16, "screened hybrid": -6.11, "r²SCAN+rVV10": -5.77, "rev-vdW-DF2": -5.95, "r²SCAN+rVV10 with spin–orbit coupling": -5.77, "r²SCAN+rVV10 in the large cell": -5.75}, "above_the_valence_band_eV": {"HSE06": 0.04, "screened hybrid": 0.42, "r²SCAN+rVV10": -0.02, "rev-vdW-DF2": -0.17, "r²SCAN+rVV10 with spin–orbit coupling": -0.03, "r²SCAN+rVV10 in the large cell": 0.01}, "below_the_conduction_band_eV": {"HSE06": 2.14, "screened hybrid": 2.33, "r²SCAN+rVV10": 1.46, "rev-vdW-DF2": 1.46, "r²SCAN+rVV10 with spin–orbit coupling": 1.44, "r²SCAN+rVV10 in the large cell": 1.43}, "notes_on_the_results": {"caution": ["At the charge +1, r²SCAN+rVV10 has another shape or spin than HSE06, and rev-vdW-DF2 starts from that. At the charge 0, r²SCAN+rVV10 has another shape or spin than HSE06, and rev-vdW-DF2 starts from that."]}}, {"transition": "(0/-1)", "from_the_vacuum_eV": {"HSE06": -3.91, "screened hybrid": -4.03, "r²SCAN+rVV10": -4.4, "rev-vdW-DF2": -4.45, "r²SCAN+rVV10 with spin–orbit coupling": -4.4, "r²SCAN+rVV10 in the large cell": -4.4}, "above_the_valence_band_eV": {"HSE06": 2.29, "screened hybrid": 2.5, "r²SCAN+rVV10": 1.35, "rev-vdW-DF2": 1.33, "r²SCAN+rVV10 with spin–orbit coupling": 1.35, "r²SCAN+rVV10 in the large cell": 1.35}, "below_the_conduction_band_eV": {"HSE06": -0.11, "screened hybrid": 0.26, "r²SCAN+rVV10": 0.09, "rev-vdW-DF2": -0.03, "r²SCAN+rVV10 with spin–orbit coupling": 0.07, "r²SCAN+rVV10 in the large cell": 0.09}, "notes_on_the_results": {"caution": ["At the charge 0, r²SCAN+rVV10 has another shape or spin than HSE06, and rev-vdW-DF2 starts from that. At the charge -1, r²SCAN+rVV10 has another shape or spin than HSE06, and rev-vdW-DF2 starts from that."]}}], "agreement_of_the_methods": "HSE06, r²SCAN+rVV10 and rev-vdW-DF2 agree on the sign of the formation energy from the elements, and span 0.26 eV, or 15% of the largest. HSE06, screened hybrid, r²SCAN+rVV10 and rev-vdW-DF2 agree on its charge at mid-gap. From the vacuum, the 4 functionals' (+1/0) levels span 0.39 eV, or 18% of HSE06's gap. From the vacuum, the 4 functionals' (0/-1) levels span 0.54 eV, or 25% of HSE06's gap.", "states": [{"charge": 1, "method": "HSE06", "net_spin_μB": 3, "structure": "One Mo lies 0.37 Å along the normal and 0.36 Å sideways from a site of Pd, with 5 S at 2.39, 2.41, 2.47, 2.49 and 2.75 Å. The sheet bends by 0.3 Å across the cell.", "largest_moments_μB": ["Mo 2.64", "S 0.08", "S 0.05"], "Bader_charges_e": ["Mo +1.32"], "one_electron_levels_in_the_gap_eV": {"HSE06": ["1.29: up, empty, 47% on S, 39% on Mo, 14% on Pd", "2.07: up, empty, 53% on S, 44% on Pd", "1.45: down, empty, 44% on S, 34% on Mo, 22% on Pd", "2.00: down, empty, 47% on S, 33% on Pd, 20% on Mo", "2.08: down, empty, 51% on S, 39% on Pd, 10% on Mo"], "r²SCAN+rVV10 with spin–orbit coupling": ["0.58: empty", "0.63: empty", "0.80: empty", "0.85: empty", "1.04: empty", "1.13: empty", "1.28: empty"]}, "charge_correction_eV": 0.74, "nearest_atoms": ["Mo 0.00 0.00 0.11", "S -2.32 -0.56 0.27", "S -0.81 2.30 0.60", "S 1.83 0.75 -1.26", "S 0.21 -2.19 -1.00", "S 2.70 -0.49 0.18", "S -3.61 0.77 -0.65", "S -0.89 -3.33 0.37", "S 0.15 3.51 -0.80"], "next_states_found": [{"higher_by_eV": {"HSE06": 0.04}, "net_spin_μB": 3, "structure": "One Mo lies 0.36 Å along the normal and 0.23 Å sideways from a site of Pd, with 5 S at 2.32, 2.42, 2.45, 2.49 and 3.09 Å. The sheet bends by 0.2 Å across the cell."}, {"higher_by_eV": {"HSE06": 0.21}, "net_spin_μB": 1, "structure": "One S lies 1.04 Å outwards and 0.43 Å sideways from a site of S, with 1 Mo at 2.15 Å and 1 Pd at 2.39 Å. From it, that site's other neighbours are 1 S at 3.28 Å. One Mo lies 0.91 Å sideways from a site of Pd, with 5 S at 2.15, 2.32, 2.36, 2.53 and 2.84 Å and 2 Pd at 3.19 and 3.39 Å. Those two sites are 2.32 Å apart. The sheet bends by 0.5 Å across the cell."}]}, {"charge": 0, "method": "HSE06", "net_spin_μB": 4, "structure": "One Mo lies on a site of Pd, with 4 S at 2.46 Å. The sheet bends by 0.2 Å across the cell.", "largest_moments_μB": ["Mo 3.36", "S 0.06", "S 0.06", "S 0.06", "S 0.06"], "Bader_charges_e": ["Mo +1.16"], "one_electron_levels_in_the_gap_eV": {"HSE06": ["0.14: up, filled, 54% on S, 28% on Mo, 18% on Pd", "2.04: down, empty, 50% on S, 31% on Pd, 19% on Mo"], "r²SCAN+rVV10 with spin–orbit coupling": ["0.03 (×2): filled", "0.29 (×2): filled", "0.88 (×2): empty", "1.12 (×2): empty", "1.32 (×2): empty"]}, "nearest_atoms": ["Mo 0.00 0.00 -0.01", "S -0.54 2.26 0.81", "S 0.54 -2.26 -0.82", "S -2.21 -0.66 0.87", "S 2.22 0.66 -0.88", "S 3.28 -0.61 0.40", "S -3.28 0.61 -0.40", "S 0.53 3.40 -0.58", "S -0.53 -3.40 0.58"], "next_states_found": [{"higher_by_eV": {"HSE06": 0.46}, "net_spin_μB": 0, "structure": "One S lies 1.55 Å inwards and 0.26 Å sideways from a site of S, with 1 S at 2.05 Å, 1 Pd at 2.37 Å and 1 Mo at 2.39 Å. One S lies 1.18 Å outwards and 0.95 Å sideways from a site of S, with 1 Mo at 2.09 Å and 1 Pd at 2.61 Å. From it, that site's other neighbours are 1 S at 3.44 Å. One Mo lies 0.79 Å sideways from a site of Pd, with 5 S at 2.09, 2.39, 2.47, 2.49 and 2.69 Å and 1 Pd at 3.10 Å. The sheet bends by 0.5 Å across the cell."}, {"higher_by_eV": {"HSE06": 0.53}, "net_spin_μB": 0, "structure": "One S lies 1.19 Å outwards and 0.34 Å sideways from a site of S, with 1 Mo at 2.12 Å and 1 Pd at 2.39 Å. From it, that site's other neighbours are 1 S at 3.41 Å. One Mo lies 0.46 Å inwards and 0.99 Å sideways from a site of S, with 4 S at 2.12, 2.25, 2.27 and 2.60 Å and 2 Pd at 2.98 and 3.11 Å. A site of Pd is empty, and around it S–S is 3.25 and 3.54 Å, against 3.18 and 3.37 Å in the perfect sheet. Those two sites are 2.32 Å apart. The sheet bends by 0.3 Å across the cell."}]}, {"charge": -1, "method": "HSE06", "net_spin_μB": 3, "structure": "One Mo lies on a site of Pd, with 4 S at 2.38 (×2) and 2.40 (×2) Å. The sheet bends by 0.2 Å across the cell.", "largest_moments_μB": ["Mo 2.74"], "Bader_charges_e": ["Mo +1.03"], "one_electron_levels_in_the_gap_eV": {"HSE06": ["0.10: up, filled, 71% on S, 28% on Pd", "0.21: up, filled, 63% on Mo, 31% on S, 7% on Pd", "0.37: up, filled, 74% on Mo, 20% on S, 6% on Pd", "0.65: up, filled, 49% on Mo, 37% on S, 13% on Pd", "0.81: up, filled, 46% on Mo, 42% on S, 12% on Pd", "0.11: down, filled, 72% on S, 27% on Pd", "1.52: down, filled, 47% on S, 32% on Mo, 21% on Pd"], "r²SCAN+rVV10 with spin–orbit coupling": ["0.20: filled", "0.25: filled", "0.45: filled", "0.57: filled", "0.89: filled", "1.33: empty"]}, "charge_correction_eV": 0.69, "nearest_atoms": ["Mo 0.00 0.00 0.00", "S -0.59 2.18 0.76", "S 0.59 -2.18 -0.76", "S -2.18 -0.69 0.73", "S 2.18 0.69 -0.73", "S 3.32 -0.61 0.47", "S -3.32 0.61 -0.47", "S -0.57 -3.42 0.49", "S 0.57 3.42 -0.49"], "next_states_found": [{"higher_by_eV": {"HSE06": 0.04}, "net_spin_μB": 1, "structure": "One S lies 1.24 Å outwards and 0.36 Å sideways from a site of S, with 1 Mo at 2.19 Å and 1 Pd at 2.39 Å. From it, that site's other neighbours are 1 S at 3.43 Å. One Mo lies 0.49 Å inwards and 0.92 Å sideways from a site of S, with 4 S at 2.19, 2.26, 2.30 and 2.55 Å and 2 Pd at 3.03 and 3.08 Å. A site of Pd is empty, and around it S–S is 3.35 and 3.57 Å, against 3.18 and 3.37 Å in the perfect sheet. Those two sites are 2.32 Å apart. The sheet bends by 0.3 Å across the cell."}, {"higher_by_eV": {"HSE06": 0.08}, "net_spin_μB": 3, "structure": "One S lies 1.06 Å outwards and 0.65 Å sideways from a site of S, with 1 Mo at 2.28 Å and 1 Pd at 2.35 Å. From it, that site's other neighbours are 1 S at 3.32 Å. One Mo lies 0.70 Å sideways from a site of Pd, with 5 S at 2.28, 2.45, 2.49, 2.57 and 2.65 Å and 1 Pd at 3.48 Å. Those two sites are 2.32 Å apart. The sheet bends by 0.5 Å across the cell."}]}], "lowest_neutral_shapes_of_the_search": [{"method": "r²SCAN+rVV10, roughly, in the small cell", "above_the_lowest_eV": 0.0, "net_spin_μB": 0, "structure": "One S lies 1.61 Å inwards and 0.28 Å sideways from a site of S, with 1 S at 2.07 Å, 1 Pd at 2.38 Å and 1 Mo at 2.39 Å. One S lies 1.12 Å outwards and 0.94 Å sideways from a site of S, with 1 Mo at 2.12 Å and 1 Pd at 2.53 Å. From it, that site's other neighbours are 1 S at 3.45 Å. One Mo lies 0.06 Å along the normal and 0.80 Å sideways from a site of Pd, with 5 S at 2.12, 2.39, 2.48 (×2) and 2.68 Å and 1 Pd at 3.09 Å. The sheet bends by 0.6 Å across the cell."}, {"method": "r²SCAN+rVV10, roughly, in the small cell", "above_the_lowest_eV": 0.0, "net_spin_μB": 0, "structure": "One S lies 1.18 Å outwards and 0.38 Å sideways from a site of S, with 1 Mo at 2.14 Å and 1 Pd at 2.37 Å. From it, that site's other neighbours are 1 S at 3.43 Å. One Mo lies 0.47 Å inwards and 0.98 Å sideways from a site of S, with 4 S at 2.14, 2.23, 2.28 and 2.58 Å and 2 Pd at 2.97 and 3.11 Å. A site of Pd is empty, and around it S–S is 3.23 and 3.56 Å, against 3.19 and 3.37 Å in the perfect sheet. Those two sites are 2.33 Å apart. The sheet bends by 0.3 Å across the cell."}, {"method": "r²SCAN+rVV10, roughly, in the small cell", "above_the_lowest_eV": 0.13, "net_spin_μB": 2, "structure": "One S lies 1.66 Å inwards and 0.27 Å sideways from a site of S, with 1 S at 2.09 Å, 1 Pd at 2.37 Å and 1 Mo at 2.40 Å. One S lies 0.96 Å outwards and 0.97 Å sideways from a site of S, with 1 Mo at 2.19 Å and 1 Pd at 2.38 Å. From it, that site's other neighbours are 1 S at 3.32 Å. One Mo lies 0.10 Å along the normal and 0.66 Å sideways from a site of Pd, with 5 S at 2.19, 2.40, 2.46, 2.52 and 2.57 Å and 1 Pd at 3.37 Å. The sheet bends by 0.5 Å across the cell."}, {"method": "r²SCAN+rVV10, roughly, in the small cell", "above_the_lowest_eV": 0.16, "net_spin_μB": 4, "structure": "One Mo lies on a site of Pd, with 4 S at 2.46 Å. The sheet bends by 0.2 Å across the cell."}], "run_times": ["r²SCAN+rVV10 single point in our DFT code (48 atoms): 17 s on 4 vCPUs (AMD EPYC).", "r²SCAN+rVV10 rough relaxations of the search, up to eight in turn, in our DFT code, 25 runs (48 atoms): 71 to 2,118 s each on 4 vCPUs (AMD EPYC 9755).", "relaxations with a learned potential, and not DFT (48 atoms): 5 s on one shared H100.", "r²SCAN+rVV10 single point in our DFT code, 7 runs (72 atoms): 18 to 119 s each on 16 vCPUs (AMD EPYC, AMD EPYC 9755).", "r²SCAN+rVV10 relaxation in our DFT code, 19 runs (72 atoms): 95 to 457 s each on 16 vCPUs (AMD EPYC 9755, Intel Xeon 6975P-C).", "HSE06 single point in our DFT code (72 atoms): 10 s on one H200.", "HSE06 relaxation in our DFT code, 24 runs (72 atoms): 12 to 44 s each on one H100.", "HSE06 search for a lower electronic state in our DFT code, 8 runs (72 atoms): 20 to 55 s each on one H100.", "r²SCAN+rVV10 search for a lower electronic state in our DFT code, 7 runs (72 atoms): 262 to 719 s each on 16 vCPUs (AMD EPYC 9755).", "screened hybrid single point in our DFT code (72 atoms): 20 s on one H100.", "screened hybrid single point with a search for a lower electronic state in our DFT code, 5 runs (72 atoms): 37 to 70 s each on one H100.", "rev-vdW-DF2 single point in our DFT code (72 atoms): 16 s on 16 vCPUs (AMD EPYC).", "rev-vdW-DF2 relaxation with a search for a lower electronic state in our DFT code, 5 runs (72 atoms): 94 to 288 s each on 16 vCPUs (AMD EPYC 9755).", "r²SCAN+rVV10 spin–orbit single point in our DFT code (72 atoms): 13 s on one H100.", "r²SCAN+rVV10 spin–orbit single point with a search for a lower electronic state in our DFT code, 5 runs (72 atoms): 14 to 20 s each on one H100.", "r²SCAN+rVV10 single point in our DFT code (180 atoms): 10 s on one H200.", "r²SCAN+rVV10 relaxation in our DFT code, 5 runs (180 atoms): 26 to 64 s each on one H100."]}